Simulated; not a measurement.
{"formula": "Rb2Pu3ZrO12", "space_group": "R-3", "property": "magnetic ground state among collinear orders", "method": {"name": "r²SCAN+U (U = 1 eV on Pu)", "program": "dft", "known_error": "Our tests don't give its error for the magnetic order of a compound of Np or Pu, and it can choose the wrong order, or give one to a crystal that really has none."}, "notes": ["The moments are spins alone, and a site's is that within a sphere whose radius is about 0.4 of its atom's shortest bond.", "A label such as O2 counts that element's sites, in the structure's order.", "The values with spin–orbit coupling rest on a further run, with no atom moved and the spins started along c. All the others leave it out. A small change in an actinide's spin doesn't show that the coupling matters little.", "The moments on plutonium are the spins alone, without the orbital moment, which opposes the spin and is usually as large or larger. The real moments on plutonium, and their order, may be quite different, or they may vanish.", "With spin–orbit coupling a gap in r²SCAN+U is usually too narrow, so it needn't be nearer the real one than the gap without."], "caution": "Some of these results are doubtful; see the notes after them.", "values": {"magnetic_order": "ferromagnetic", "kind_of_order_is_decided_in_this_method": true, "net_moment_μB_per_formula_unit": 6.0, "magnetisation_T": 0.21, "site_moments_μB": {"Pu": 1.92, "O2": -0.11, "O1": -0.09}, "with_spin_orbit": {"sizes_of_spin_moments_μB": {"Pu": 1.8}, "net_spin_moment_μB_per_formula_unit": 5.74}, "without_it_on_the_same_k_points": {"sizes_of_spin_moments_μB": {"Pu": 1.92}, "net_spin_moment_μB_per_formula_unit": 6.0}, "list_of_orders": [{"order": "parallel spins", "energy_meV_per_magnetic_atom": 0}, {"order": "spins opposed in none of the Pu–Pu pairs at 3.92 Å, all at 6.57 Å and none at 6.80 Å", "energy_meV_per_magnetic_atom": 0.7}, {"order": "spins opposed in 1/3 of the Pu–Pu pairs at 3.92 Å, 1/6 at 6.57 Å and 2/3 at 6.80 Å", "energy_meV_per_magnetic_atom": 3.4}, {"order": "spins opposed in 1/3 of the Pu–Pu pairs at 3.92 Å, 1/3 at 6.57 Å and 2/3 at 6.80 Å", "energy_meV_per_magnetic_atom": 3.9}]}, "structure": {"cell": {"a": 7.847, "c": 18.493}, "sites": [["Rb", "6c", 0, 0, 0.3515], ["Pu", "9d", 0.5, 0, 0.5], ["Zr", "3a", 0, 0, 0], ["O", "18f", 0.0799, 0.5208, 0.6036], ["O", "18f", 0.0806, 0.5686, 0.8625]], "relaxed_in": "r²SCAN+U (U = 1 eV on Pu)", "starting_structure": "a calculated one from the Alexandria database"}, "ground_state": {"method": "r²SCAN+U", "program": "dft", "energy_above_hull_meV_per_atom": 117}, "notes_on_the_results": {"notes": ["By their coarse meshes of k-points, the list's energies can be several meV off.", "The crystal's relaxation began in space group R-3m with 18 atoms in the primitive cell, and didn't keep that symmetry.", "This is the lowest state found from nine collinear starts. The list's distances and energies, per Pu, are from rougher runs with fewer k-points, on the structure relaxed from parallel spins. With the full k-points, and relaxed only where that promised a gain, the best other state lies 0.7 meV per Pu higher. The list leaves out further states, from +6.1 up.", "The electrons with a U may settle in several states, and this is the lowest that a search found in this cell. The orbitals with a U have less symmetry than the starting structure, and the atoms were free to follow. An order of f orbitals can distort a crystal far more here than it really does."]}}